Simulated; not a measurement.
{"material": "amorphous La₀.₆Mg₀.₄O₀.₇₉N₀.₃₄ on GaN", "family": "amorphous insulators on GaN and silicon carbide", "design": {"channel": "GaN", "host": "La", "guest": "Mg", "share": 0.4, "nitrogen": 0.3}, "what": "one cell of amorphous La₀.₆Mg₀.₄O₀.₇₉N₀.₃₄", "formula": "La28Mg19N16O37", "method": "Quenched from the melt with the learned potential PET-MAD, which also gave the vibrations, and relaxed with its cell in r²SCAN (our DFT code). The gap with vibrations is from one snapshot, so its difference from the gap at rest is noisy. A gap is at Γ. It passes over one filled level for every 20 anions, and up to as many empty ones that are spread over fewer than ten atoms. The optical permittivity is from r²SCAN in VASP.", "check_against_measurements": {"summary": "Barriers for holes were compared with 18 photoemission values from three groups, mostly of simple oxides on GaN. A change of insulator within one group's values was 0.63 eV off, against 1.03 eV for predicting no change, but among the metal oxides alone it was hardly better than predicting no change. Barriers for electrons failed the same check (1.6 eV off, no better than no change), and oxynitrides, the interface's own dipole and the other properties are unchecked.", "properties": {"barrier for holes": {"bar": "missed, with an error in a change of 0.63 eV, where 0.5 was allowed and predicting no change gives 1.03", "least_change_taken_as_resolved": "0.65 eV"}}, "failed": {"barrier for electrons": "an error in a change of 1.63 eV, against a bar of 0.50 and 1.60 for predicting no change"}}, "known_limit": "Against 12 measured cases on GaN and SiC, ten of this method's conduction edges were within about 0.8 eV, as often high as low. MgO's was about 3 eV too low, and that of an oxide of Al and Ti 1.5 eV too high. So a change in the barrier for electrons between insulators was no better than predicting none.", "caveats": ["By our own rule, a cell is partly crystallised if its cations' strongest Bragg peak is over half a perfect crystal's. Glassy ones have 0.15 to 0.4 of it, and some lie between.", "The hybrid's gaps of these glasses can miss those of real films by about 2 eV either way. Silica's is 9.9 eV against a measured 8.9 (Afanas'ev and Stesmans, 2000), and MgO's barriers on GaN are 2.3 eV for holes and 0.1 for electrons, against a measured 1.2 and 2.8 (Supardan and colleagues, 2019)."], "quench_ps": 13.8, "partly_crystallised": false, "density_g_cm3": 5.106, "optical_permittivity_zz": 4.523, "gap_ev": {"r2scan": 2.19, "hse06": 2.854, "dielectric_dependent_pbe0": 3.371, "dielectric_dependent_pbe0_with_vibrations": 3.346}, "cations": {"La": {"anions_around": 5.536, "median_bond_angstrom": 2.463}, "Mg": {"anions_around": 4.105, "median_bond_angstrom": 2.026}}, "largest_force_left_ev_angstrom": 0.035, "structure_from_learned_potential": {"lattice_angstrom": [[11.832, 0.0, 0.0], [0.0, 11.832, 0.0], [0.0, 0.0, 11.832]], "sites_fractional": [["O", 0.8343, 0.4206, 0.4303], ["La", 0.4704, 0.3681, 0.6458], ["La", 0.1553, 0.2261, 0.8268], ["O", 0.65, 0.1122, 0.7294], ["La", 0.9942, 0.5635, 0.4118], ["N", 0.5366, 0.0926, 0.3561], ["Mg", 0.7395, 0.2564, 0.7202], ["La", 0.1319, 0.2282, 0.1496], ["O", 0.769, 0.6611, 0.4576], ["Mg", 0.3841, 0.3163, 0.96], ["La", 0.6434, 0.5274, 0.8721], ["O", 0.8537, 0.353, 0.1565], ["O", 0.1683, 0.891, 0.2359], ["N", 0.5538, 0.7236, 0.9139], ["N", 0.9533, 0.8242, 0.0484], ["La", 0.1824, 0.8527, 0.0432], ["O", 0.1112, 0.1427, 0.6372], ["Mg", 0.3454, 0.0953, 0.0413], ["La", 0.483, 0.5228, 0.4013], ["O", 0.3705, 0.7962, 0.664], ["Mg", 0.9862, 0.4521, 0.16], ["La", 0.744, 0.5097, 0.2493], ["O", 0.3528, 0.5556, 0.2738], ["O", 0.8227, 0.5867, 0.8468], ["O", 0.1621, 0.7456, 0.8644], ["N", 0.3491, 0.4713, 0.0278], ["O", 0.2949, 0.0968, 0.202], ["O", 0.5889, 0.6271, 0.271], ["N", 0.3821, 0.2664, 0.7789], ["La", 0.7445, 0.8009, 0.9737], ["Mg", 0.1553, 0.0396, 0.3234], ["Mg", 0.6871, 0.0463, 0.2765], ["O", 0.2488, 0.9616, 0.4709], ["Mg", 0.0032, 0.0207, 0.6876], ["O", 0.646, 0.504, 0.0676], ["O", 0.1733, 0.6624, 0.1224], ["Mg", 0.1079, 0.8753, 0.4988], ["O", 0.9255, 0.5988, 0.2259], ["La", 0.9598, 0.8844, 0.2496], ["Mg", 0.0047, 0.664, 0.0946], ["O", 0.3643, 0.3485, 0.4649], ["O", 0.3745, 0.794, 0.1164], ["O", 0.0908, 0.4133, 0.5126], ["La", 0.4743, 0.6088, 0.1028], ["La", 0.485, 0.1021, 0.826], ["O", 0.0099, 0.2347, 0.97], ["Mg", 0.4466, 0.8413, 0.9745], ["La", 0.2319, 0.8953, 0.7609], ["La", 0.9176, 0.3957, 0.8925], ["O", 0.8086, 0.1773, 0.3832], ["La", 0.9707, 0.7119, 0.7967], ["Mg", 0.7582, 0.9874, 0.7638], ["O", 0.5682, 0.5471, 0.6656], ["La", 0.8434, 0.8206, 0.5682], ["N", 0.1103, 0.4227, 0.8061], ["N", 0.5029, 0.1735, 0.0301], ["La", 0.9686, 0.2554, 0.5228], ["Mg", 0.8698, 0.197, 0.2245], ["N", 0.1225, 0.4128, 0.2519], ["N", 0.4324, 0.7984, 0.3879], ["N", 0.7067, 0.3402, 0.8696], ["N", 0.8915, 0.3495, 0.6732], ["La", 0.7758, 0.5011, 0.6022], ["La", 0.2528, 0.7295, 0.309], ["O", 0.0471, 0.8577, 0.6528], ["O", 0.1779, 0.1967, 0.3861], ["La", 0.2025, 0.55, 0.9159], ["O", 0.9538, 0.6043, 0.6245], ["La", 0.6204, 0.0629, 0.5438], ["La", 0.2803, 0.1445, 0.544], ["Mg", 0.6331, 0.0428, 0.0562], ["La", 0.6342, 0.7904, 0.3662], ["La", 0.5466, 0.7464, 0.7065], ["La", 0.6666, 0.2986, 0.0591], ["O", 0.7438, 0.1291, 0.1439], ["N", 0.5899, 0.3809, 0.3132], ["N", 0.8448, 0.0258, 0.6126], ["Mg", 0.3902, 0.8894, 0.5271], ["La", 0.4456, 0.2432, 0.2837], ["O", 0.6454, 0.3011, 0.5778], ["N", 0.3383, 0.9621, 0.9219], ["La", 0.4251, 0.9463, 0.251], ["N", 0.7343, 0.9825, 0.9332], ["N", 0.9999, 0.0796, 0.1846], ["O", 0.0195, 0.523, 0.0111], ["O", 0.6353, 0.8595, 0.5659], ["La", 0.9275, 0.0518, 0.992], ["Mg", 0.1989, 0.3623, 0.3971], ["O", 0.0186, 0.9827, 0.416], ["O", 0.4335, 0.0339, 0.6193], ["O", 0.7829, 0.9304, 0.3612], ["Mg", 0.7048, 0.3041, 0.4182], ["O", 0.079, 0.7381, 0.411], ["O", 0.7972, 0.8134, 0.7601], ["Mg", 0.2379, 0.5026, 0.1666], ["Mg", 0.0392, 0.4593, 0.6619], ["Mg", 0.8718, 0.04, 0.4447], ["O", 0.0647, 0.0174, 0.8454], ["O", 0.2528, 0.2208, 0.9955], ["O", 0.6098, 0.9212, 0.1725]]}, "structure_after_r2scan": {"lattice_angstrom": [[11.616, 0.113, -0.11], [0.113, 12.128, -0.153], [-0.11, -0.153, 11.931]], "sites_fractional": [["O", 0.8321, 0.4237, 0.4367], ["La", 0.4633, 0.367, 0.6472], ["La", 0.1544, 0.2277, 0.8211], ["O", 0.6494, 0.1178, 0.7225], ["La", 0.986, 0.5789, 0.4282], ["N", 0.5285, 0.0842, 0.3506], ["Mg", 0.7349, 0.2599, 0.7156], ["La", 0.1258, 0.2261, 0.1416], ["O", 0.7894, 0.6665, 0.4707], ["Mg", 0.386, 0.3132, 0.96], ["La", 0.6233, 0.5268, 0.8779], ["O", 0.8642, 0.3428, 0.1617], ["O", 0.1725, 0.8885, 0.2385], ["N", 0.5589, 0.7293, 0.919], ["N", 0.9515, 0.8141, 0.0494], ["La", 0.1893, 0.8422, 0.048], ["O", 0.1118, 0.1502, 0.6313], ["Mg", 0.3463, 0.0971, 0.0392], ["La", 0.4892, 0.5058, 0.4055], ["O", 0.3698, 0.8076, 0.6644], ["Mg", 0.9925, 0.4509, 0.1573], ["La", 0.7508, 0.4966, 0.2532], ["O", 0.3597, 0.5529, 0.2764], ["O", 0.8039, 0.5716, 0.8232], ["O", 0.1596, 0.7377, 0.8705], ["N", 0.3653, 0.4735, 0.0226], ["O", 0.2911, 0.1011, 0.2003], ["O", 0.5982, 0.6185, 0.2868], ["N", 0.3757, 0.2598, 0.7678], ["La", 0.7385, 0.8189, 0.9778], ["Mg", 0.1455, 0.0466, 0.3183], ["Mg", 0.6685, 0.0296, 0.2597], ["O", 0.2563, 0.9731, 0.4544], ["Mg", 0.0089, 0.0291, 0.6776], ["O", 0.6538, 0.5008, 0.0711], ["O", 0.1762, 0.6509, 0.1264], ["Mg", 0.1184, 0.8856, 0.4885], ["O", 0.9311, 0.5885, 0.2341], ["La", 0.957, 0.8925, 0.243], ["Mg", 0.0028, 0.6608, 0.1069], ["O", 0.363, 0.3401, 0.4572], ["O", 0.3748, 0.7862, 0.1243], ["O", 0.0932, 0.4237, 0.5077], ["La", 0.4821, 0.6113, 0.1145], ["La", 0.4817, 0.1011, 0.8158], ["O", 0.0005, 0.2337, 0.9615], ["Mg", 0.4653, 0.8534, 0.0035], ["La", 0.2259, 0.8878, 0.7728], ["La", 0.912, 0.3943, 0.8857], ["O", 0.8188, 0.1822, 0.3916], ["La", 0.9596, 0.6898, 0.8252], ["Mg", 0.7583, 0.9911, 0.7602], ["O", 0.5588, 0.5496, 0.6683], ["La", 0.8641, 0.8212, 0.5853], ["N", 0.113, 0.4225, 0.8108], ["N", 0.5006, 0.1842, 0.0243], ["La", 0.9734, 0.2632, 0.513], ["Mg", 0.8633, 0.1894, 0.2281], ["N", 0.1395, 0.3992, 0.2324], ["N", 0.4348, 0.8003, 0.3922], ["N", 0.696, 0.346, 0.8632], ["N", 0.8928, 0.3515, 0.6749], ["La", 0.7751, 0.5022, 0.6169], ["La", 0.2551, 0.7213, 0.3106], ["O", 0.0649, 0.8757, 0.6411], ["O", 0.1546, 0.2018, 0.389], ["La", 0.2022, 0.5475, 0.9231], ["O", 0.962, 0.605, 0.6401], ["La", 0.6222, 0.0566, 0.5391], ["La", 0.2818, 0.1487, 0.535], ["Mg", 0.624, 0.0563, 0.0443], ["La", 0.6382, 0.7806, 0.387], ["La", 0.5449, 0.7484, 0.7129], ["La", 0.6696, 0.2995, 0.0511], ["O", 0.7282, 0.1306, 0.1512], ["N", 0.5929, 0.3739, 0.3132], ["N", 0.8436, 0.0191, 0.6106], ["Mg", 0.3901, 0.8942, 0.53], ["La", 0.4524, 0.2374, 0.2722], ["O", 0.6407, 0.3075, 0.5764], ["N", 0.3418, 0.9577, 0.9345], ["La", 0.4059, 0.9436, 0.2614], ["N", 0.7339, 0.9962, 0.9275], ["N", 0.995, 0.0736, 0.1783], ["O", 0.0019, 0.5321, 0.0053], ["O", 0.6397, 0.8584, 0.5779], ["La", 0.9324, 0.0534, 0.9808], ["Mg", 0.1961, 0.3614, 0.3893], ["O", 0.0162, 0.9846, 0.4106], ["O", 0.4361, 0.0364, 0.6158], ["O", 0.7695, 0.9337, 0.3526], ["Mg", 0.709, 0.3051, 0.4244], ["O", 0.0853, 0.7411, 0.4169], ["O", 0.8122, 0.8172, 0.7734], ["Mg", 0.2533, 0.4941, 0.1644], ["Mg", 0.0458, 0.4591, 0.6633], ["Mg", 0.8665, 0.0377, 0.4443], ["O", 0.0668, 0.0258, 0.8367], ["O", 0.2519, 0.2232, 0.9927], ["O", 0.5854, 0.9256, 0.1331]]}, "run_times": ["r²SCAN and HSE06 on the channel's crystal in our DFT code (4 atoms): 11 s on 16 vCPUs (Intel Xeon).", "melt, quench and vibrations of the glass with PET-MAD, 6 runs (100 atoms): 1,719 to 1,904 s each on 4 vCPUs (AMD EPYC).", "r²SCAN relaxation of the glass in our DFT code, 6 runs (100 atoms): 181 to 784 s each on 16 vCPUs (AMD EPYC, Intel Xeon).", "levels of the glass in our DFT code, once with HSE06 and twice with dielectric-dependent PBE0, 6 runs (100 atoms): 412 to 674 s each on 16 vCPUs (AMD EPYC, Intel Xeon).", "melt and quench of the insulator on the channel with PET-MAD, 10 runs (293 atoms): 895 to 1,845 s each on 16 vCPUs (AMD EPYC, Intel Xeon).", "r²SCAN relaxation of the stack in our DFT code, 10 runs (383 atoms): 543 to 1,106 s each on 16 vCPUs (AMD EPYC, Intel Xeon)."]}